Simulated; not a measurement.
{"formula": "ZrCl3", "space_group": "P6_3/mcm", "property": "relaxed structure and ground state", "method": {"name": "optB88-vdW", "program": "VASP 6.6.1", "in_general": "The crystal is relaxed with density functional theory in VASP, a plane-wave PAW code, using optB88-vdW, a nonlocal van der Waals functional, with spin. DFT starts from a learned potential's guess (PET-MAD or PET-OMat) where that lies near the starting structure, and from the starting structure too where the guess goes far. A few collinear magnetic orders are tried wherever a moment survives, and the relaxation keeps the starting symmetry unless such an order lowers it. All this is at 0 K, for perfectly ordered crystals, without zero-point energy, spin–orbit coupling or a Hubbard U. VASP gives the energies, forces and stresses, and our own optimiser moves the atoms and the cell, with the stress corrected for the finite cutoff.", "caveats": ["This is the usual hexagonal ZrCl₃. We have no sound measured structure of a monoclinic one."]}, "structure": {"cell": {"a": 6.345, "c": 6.048}, "sites": [["Zr", "2b", 0, 0, 0], ["Cl", "6g", 0.3247, 0, 0.25]], "relaxed_in": "optB88-vdW", "starting_structure": "a calculated one from the Materials Project", "before_relaxation": {"space_group": "P6_3/mcm", "cell": {"a": 6.536, "c": 6.049}, "sites": [["Zr", "2b", 0, 0, 0], ["Cl", "6g", 0.3141, 0, 0.25]]}}, "values": {"volume_Å3_per_atom": 26.36, "density_g_per_cm3": 3.11, "formation_energy_eV_per_atom": -2.02, "band_gap_eV": 0.0, "magnetic_order": "none"}, "notes_on_the_results": {"notes": ["Relaxed ZrCl₃: space group P6_3/mcm, 8 atoms in the primitive cell, 26.36 Å³ per atom, 3.11 g/cm³", "Neighbours: Zr has 6 Cl at 2.56 Å and 2 Zr at 3.02 Å [ZrCl₆ octahedron]. Cl has 2 Zr at 2.56 Å (73° apart).", "The strongest bonds, judged by their lengths, form chains, and the shortest contact between those is Cl–Cl at 3.71 Å.", "Formation energy: −2.020 eV per atom, from hcp Zr (space group P6_3/mmc) and Cl₂ molecules.", "Magnetism: no moments. No lower state came from starting with parallel or opposed spins.", "Band gap (optB88-vdW): none, so it is a metal. The density of states at the Fermi level, averaged over about 0.1 eV, is 0.35 per eV per atom."]}, "run_times": {"this_calculation": ["VASP, optB88-vdW single point, 6 runs (8 atoms): from 24 s (80 k-points, light settings) to 65 s (6×6×6 k-mesh) on 16 vCPUs (AMD EPYC), summing to 4.1 min.", "VASP, optB88-vdW single point, 4 runs (16 atoms, spin-polarised, light settings): from 53 s (48 k-points) to 97 s (40 k-points) on 32 vCPUs, summing to 5.3 min.", "The learned potential PET-OMat, finite-difference Hessian to precondition DFT's relaxation, 3 runs (8 atoms): 8 to 10 s each on 4 vCPUs (AMD EPYC), summing to 27 s.", "VASP, optB88-vdW relaxation, 3 runs (8 atoms): from 2.0 min (4×4×4 k-mesh, 5 steps) to 2.6 min (7×7×7 k-mesh, 3 steps) on 16 vCPUs, summing to 6.8 min.", "VASP, optB88-vdW single point with band energies (8 atoms, 5×5×5 k-mesh, bands at 299 k-points): 3.6 min on 16 vCPUs (AMD EPYC).", "Together these used 6.7 vCPU-hours."]}}